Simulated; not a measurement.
{"formula": "YFeSi2", "space_group": "P2_1/m", "property": "magnetic moments under pressure", "method": {"name": "r²SCAN, from cells of slightly less and more volume with the shape and atoms relaxed, at 0 K", "program": "dft", "known_error": "In our tests of r²SCAN on three strongly magnetic metals, the net moment's fall with pressure was within 12% of the measured one in two of them, but three times too small in YFe₂, and in 29 crystals whose d ln m/d ln V was 1 or more, another meta-GGA found no magnetic order in half, and typically differed by a factor of two in the rest."}, "caution": "The crystal's structure or ground state is in some doubt; see the notes after the results.", "values": {"log_moment_slope_with_log_volume": 16.5, "hydrostatic_bulk_modulus_GPa": 102}, "structure": {"cell": {"a": 4.259, "b": 3.958, "c": 7.946, "beta": 103.48}, "sites": [["Y", "2e", 0.1058, 0.25, 0.2076], ["Fe", "2e", 0.3848, 0.25, 0.6109], ["Si", "2e", 0.4558, 0.25, 0.9024], ["Si", "2e", 0.8274, 0.25, 0.505]], "relaxed_in": "r²SCAN", "starting_structure": "a calculated one, made by putting other elements into a structure from the Materials Project or the Crystallography Open Database and relaxing it with the learned potential PET-OMat"}, "ground_state": {"method": "r²SCAN", "program": "dft", "energy_above_hull_meV_per_atom": 0, "magnetic_order": "antiferromagnetic"}, "notes_on_the_results": {"notes": ["With 2% less and more volume (steps of 0.02 in ln V), and the shape and atoms relaxed, in the same magnetic order, the pressure changes by +2.11 and −1.96 GPa, which is a bulk modulus of 102 GPa. Each 1% of volume changes a by 0.31%, b by 0.27% and c by 0.40%, and the angles too.", "The integral of the spin density's size, which is 0.28 μB per atom, changes by −39.54% when squeezed and by +26.66% when stretched, so d ln m/d ln V is 16.55.", "The remaining notes are on the crystal's structure and ground state.", "Learned potentials relaxed some other structures of this formula and put them higher, and DFT didn't calculate them, so one may still be lower.", "DFT often gives a metal weak moments that the real one lacks, so this one's may not be real.", "In its magnetic order, a distortion shifts atoms by up to 0.01 Å, which is averaged out in the structure that is given."]}, "run_times": {"this_property": ["r²SCAN relaxation in a fixed cell, 13 runs (32 atoms, 245 k-points, spin-polarised): from 2.9 min (3 steps) to 13 min (4 steps) on 16 vCPUs, summing to 72 min."]}}